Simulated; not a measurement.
{"film": "amorphous In–Ga–Zn oxide (In:Ga:Zn = 1:3:6)", "defect": "one H in an oxygen vacancy", "method": "Plane-wave PAW DFT in VASP 6.6.1, with the potentials In_d, Ga_d_GW, Zn, O and H, at 450 eV, in a periodic amorphous cell of about 72 metal atoms, made self-consistent at the one k-point (¼, ¼, ¼). Each run begins with a rough one in PBEsol, which in a charged cell gives a BRMIX warning, as it starts from neutral atoms. Every run is a single point at a structure that r²SCAN relaxed in our DFT code, in a cell that a learned potential had quenched. A defect's structure is a minimum from a search about one site. It needn't be the lowest there, nor its charge the stable one. The cell has one defect for about 100 O, and a uniform background cancels any charge. Its O are matched to the perfect film's by the least movement, which also names any vacant site, and a distance from the defect is from the nearest of that site and its H. r²SCAN and LAK are meta-GGAs, and HSE06 is a screened hybrid. A hyperfine coupling, as ESR or ENDOR sees it, is between the cell's one unpaired electron and a nucleus, with the atoms at rest, scalar relativity and no spin–orbit coupling. It has an isotropic (Fermi contact) part and a dipolar one, and its principal values include both. The core's polarisation is included for O, and left out for the metals. The nuclear g-factors are 5.586 for ¹H, −0.758 for ¹⁷O, 1.231 for ¹¹⁵In, 1.344 for ⁶⁹Ga and 0.350 for ⁶⁷Zn, from PySCF's table. An atom's spin is that within its own sphere, so the atoms' spins add up to less than one, and H's small sphere holds only about 37% of a neutral H atom's. The spread is the share of the atoms over which the spin lies, by the participation ratio of their spins' sizes. The pattern's standard deviation is that in field of all the ESR lines together, resolved splittings included, from the couplings of all the cell's In, Ga and H, taken as those isotopes, over all directions, at a g of 2 and in a much greater field. It isn't one line's width, and where one nucleus gives most of it, ESR may see separate lines. In, Ga and Zn count as bonded to O within 2.65, 2.35 and 2.5 Å, and to H within 2.45, 2.2 and 2.25, and H to O within 1.3.", "film's_making": "The film is modelled by 8 cubic, periodic and stoichiometric cells of 154 atoms, with no surface and no hydrogen of their own. A learned potential cooled each from a melt, at 10 K/ps from 1,900 to 700 K, at no pressure. r²SCAN relaxed the cells to zero pressure, though a cube keeps a shear stress of about 1 GPa, and aged them: it put a vacancy (neutral, and +2) or a proton at each O, or a hydride beside each metal atom, relaxed, undid that and relaxed again, and kept any form that was over 0.04 eV lower with no O–O or metal–metal bond. A wider search can still find lower ones. A sputtered or ALD film isn't made so, and its structure may differ.", "known_errors": "Such a form is almost never the stable one, and many sites have none. Of about 2,100, 99% lay over the mean of the two neighbouring charges in HSE06, and a neutral H atom by 1.7 to 3.2 eV. In eight small radicals in r²SCAN, each element's largest principal values were on average within 3% of those of PySCF with all electrons. In another, whose spin lies in a p orbital of O, r²SCAN's isotropic part there was 50% too large, and HSE06's 4%. At a Zn with spin in its d shell, the core's term that is left out can exceed the isotropic coupling. In six defects' cells in r²SCAN, four k-points moved the largest isotropic coupling by at most 3%, though in three the gap closed, so a larger cell, which wasn't tried, might not hold the electron so. LAK's and HSE06's values are at r²SCAN's structure, and would differ at their own. No second code has repeated a film.", "lab_check": "Against the largest principal values at ten nuclei, of interstitial Zn in ZnSe, H in CaF₂, muonium in MgO and the radicals ZnH, GaO and InO, HSE06's median miss was 5%, with eight within 30%, which passes our bars of 15% and three quarters. r²SCAN's was 5%, and LAK's 6%. But the only Ga and In among them, in GaO and InO, were 46 and 68% too small in HSE06, 30 and 44% in r²SCAN, and 10 and 12% in LAK. We found no measured coupling of a vacancy, or in a film.", "series": "Hyperfine couplings: single H atoms in oxygen vacancies in amorphous In–Ga–Zn oxide (In:Ga:Zn = 1:3:6)", "cell": {"name": "cell 1, site 88", "atoms_with_no_defect": "In7 Ga21 Zn42 O84", "side_Å": 12.53, "film's_density_g/cm³": 5.44}, "charge": "0", "hydrogen_is": "H on metal", "metals_about_the_vacant_site_in_the_perfect_film": "Ga2Zn", "atoms_within_4_Å_of_the_defect_or_described_below,_by_their_numbers_in_this_cell,_xyz_in_Å": "the vacant site: 0.07 -0.32 -0.46; H 153: 0.00 0.00 0.00; Ga 26: 0.20 -1.42 0.97; Zn 36: -0.08 1.70 -0.31; O 135: 0.46 1.34 -2.20; Ga 8: -0.02 -0.29 -2.90; O 121: -1.25 -1.47 -2.23; Zn 44: -0.26 -2.70 -1.25; O 92: 1.83 -0.73 1.70; O 91: -1.49 -1.17 1.83; O 93: -2.08 1.70 0.53; O 126: 1.41 2.41 0.69; Zn 61: 2.63 0.83 0.84; Ga 12: -2.73 0.06 1.10; O 127: 1.60 -1.16 -2.99; O 117: 3.26 0.70 -1.13; Ga 17: 2.31 1.70 -2.38; O 90: 0.56 -3.02 1.98; O 76: -0.66 1.70 3.36; O 101: -0.74 3.65 -0.93; Zn 31: 3.47 -0.96 -2.14; O 97: -2.55 1.80 -2.34; Ga 20: -2.47 2.89 -0.95; O 73: -3.72 -1.21 0.27; Zn 47: -2.82 -1.14 -3.36; O 128: -0.07 -4.49 -0.90", "about_this_form": ["In r²SCAN this form's highest filled level lies over the conduction edge or within 0.3 eV of it, so in a larger cell the band may take its electrons."], "electrons": "one more than O²⁻, OH⁻, H⁻ and H₂ need", "spin's_spread": {"r²SCAN": 0.055, "LAK": 0.053, "HSE06": 0.048}, "atom_with_the_most_spin_in_its_sphere": {"r²SCAN": "Ga 26", "LAK": "Ga 26", "HSE06": "Ga 26"}, "nuclei,_which_are_any_H_and_the_atoms_with_the_most_spin_or_contact_density": [{"nucleus": "¹H of atom 153", "neighbours_(and_how_many_O_each_metal_has)": "Ga at 1.73 Å (3 O), Zn at 1.73 Å (4 O); nearest O at 2.61 and 2.62 Å", "spin_in_s,_p_and_d": {"r²SCAN": "0.041 0.001 0.000", "LAK": "0.037 0.001 0.000", "HSE06": "0.040 0.001 0.000"}, "isotropic_coupling_MHz": {"r²SCAN": 164, "LAK": 146, "HSE06": 155}, "principal_values_MHz": {"r²SCAN": [159, 160, 173], "LAK": [141, 142, 155], "HSE06": [150, 151, 165]}}, {"nucleus": "⁶⁹Ga of atom 26", "neighbours": "O at 1.91, 1.92 and 1.93 Å; H at 1.73 Å; nearest metal Zn at 2.61 Å", "from_the_defect_Å": 1.73, "in_the_perfect_film": "O at 1.82, 1.83, 1.89 and 1.89 Å; nearest metal Zn at 2.89 Å", "moved_from_there_Å": 0.08, "spin_in_s,_p_and_d": {"r²SCAN": "0.053 0.076 0.016", "LAK": "0.057 0.080 0.016", "HSE06": "0.060 0.084 0.018"}, "isotropic_coupling_MHz": {"r²SCAN": 1021, "LAK": 1073, "HSE06": 1130}, "principal_values_MHz": {"r²SCAN": [965, 967, 1131], "LAK": [1010, 1015, 1195], "HSE06": [1069, 1073, 1249]}}, {"nucleus": "⁶⁷Zn of atom 44", "neighbours": "O at 1.83 and 1.85 Å; nearest metal Ga at 2.61 Å", "from_the_defect_Å": 2.53, "in_the_perfect_film": "O at 1.83, 1.83 and 2.01 Å; nearest metal Zn at 2.79 Å", "moved_from_there_Å": 1.52, "spin_in_s,_p_and_d": {"r²SCAN": "0.042 0.056 0.038", "LAK": "0.044 0.061 0.036", "HSE06": "0.047 0.060 0.034"}, "isotropic_coupling_MHz": {"r²SCAN": 192, "LAK": 188, "HSE06": 201}, "principal_values_MHz": {"r²SCAN": [175, 189, 212], "LAK": [171, 185, 209], "HSE06": [185, 197, 223]}}, {"nucleus": "¹⁷O of atom 90", "neighbours_(and_how_many_O_each_metal_has)": "Zn at 1.89 Å (4 O), Ga at 1.93 Å (3 O), Zn at 2.10 Å (4 O), Zn at 2.11 Å (5 O)", "from_the_defect_Å": 3.66, "in_the_perfect_film": "Ga at 1.83 Å (4 O), Zn at 1.86 Å (3 O), Zn at 1.97 Å (5 O)", "moved_from_there_Å": 0.78, "spin_in_s,_p_and_d": {"r²SCAN": "0.006 0.061 0.000", "LAK": "0.006 0.064 0.000", "HSE06": "0.006 0.060 0.000"}, "isotropic_coupling_MHz": {"r²SCAN": -54.1, "LAK": -56.5, "HSE06": -54.3}, "principal_values_MHz": {"r²SCAN": [-41.8, -41.9, -78.5], "LAK": [-44.4, -44.9, -80.1], "HSE06": [-41.9, -42.1, -79.0]}}, {"nucleus": "¹⁷O of atom 128", "neighbours_(and_how_many_O_each_metal_has)": "Zn at 1.83 Å (2 O), Zn at 1.92 Å (4 O), Zn at 2.00 Å (4 O), Zn at 2.48 Å (4 O)", "from_the_defect_Å": 4.19, "in_the_perfect_film": "Zn at 1.83 Å (3 O), Zn at 1.90 Å (4 O), Zn at 1.96 Å (4 O)", "moved_from_there_Å": 0.25, "spin_in_s,_p_and_d": {"r²SCAN": "0.006 0.054 0.000", "LAK": "0.006 0.058 0.000", "HSE06": "0.006 0.051 0.000"}, "isotropic_coupling_MHz": {"r²SCAN": -56.3, "LAK": -56.7, "HSE06": -53.5}, "principal_values_MHz": {"r²SCAN": [-45.3, -45.7, -78.0], "LAK": [-45.9, -46.2, -78.0], "HSE06": [-42.7, -43.2, -74.6]}}, {"nucleus": "⁶⁷Zn of atom 36", "neighbours": "O at 1.93, 2.00, 2.15 and 2.17 Å; H at 1.73 Å; nearest metal Ga at 2.74 Å", "from_the_defect_Å": 1.73, "in_the_perfect_film": "O at 1.93, 2.02, 2.06, 2.13 and 2.20 Å; nearest metal Ga at 2.73 Å", "moved_from_there_Å": 0.07, "spin_in_s,_p_and_d": {"r²SCAN": "0.016 0.017 0.011", "LAK": "0.016 0.017 0.010", "HSE06": "0.017 0.017 0.009"}, "isotropic_coupling_MHz": {"r²SCAN": 73.5, "LAK": 68.9, "HSE06": 71.4}, "principal_values_MHz": {"r²SCAN": [69.0, 69.4, 82.1], "LAK": [64.5, 64.8, 77.2], "HSE06": [67.2, 67.5, 79.6]}}, {"nucleus": "⁶⁷Zn of atom 47", "neighbours": "O at 1.90, 1.92, 1.96 and 2.40 Å; nearest metal Ga at 2.96 Å", "from_the_defect_Å": 4.17, "in_the_perfect_film": "O at 1.91, 1.96, 1.96 and 2.12 Å; nearest metal Ga at 3.06 Å", "moved_from_there_Å": 0.23, "spin_in_s,_p_and_d": {"r²SCAN": "0.004 0.003 0.002", "LAK": "0.004 0.003 0.001", "HSE06": "0.003 0.003 0.001"}, "isotropic_coupling_MHz": {"r²SCAN": 17.0, "LAK": 15.7, "HSE06": 13.9}, "principal_values_MHz": {"r²SCAN": [16.1, 16.5, 18.5], "LAK": [14.8, 15.2, 17.2], "HSE06": [13.2, 13.4, 15.2]}}], "ESR_pattern's_standard_deviation_mT": {"whole": {"r²SCAN": 41.1, "LAK": 43.1, "HSE06": 45.4}, "without_the_nucleus_that_adds_most": {"r²SCAN": 3.7, "LAK": 3.0, "HSE06": 2.9}}, "run_times": ["r²SCAN single point with spin, and hyperfine couplings, in VASP (154 atoms): 2,035 s on 16 vCPUs (AMD EPYC).", "LAK single point with spin, and hyperfine couplings, in VASP (154 atoms): 1,578 s on 16 vCPUs (AMD EPYC).", "HSE06 single point with spin, and hyperfine couplings, in VASP (154 atoms): 2,754 s on 32 vCPUs (AMD EPYC)."]}